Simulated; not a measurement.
{"formula": "Bi2Te3", "space_group": "R-3m", "property": "a dopant's or impurity's charge states, levels and formation energy", "of": {"defect": "As on Bi's site"}, "series": ["Guests on Bi's site in Bi2Te3 (R-3m)", "As on Bi's site in different crystals"], "results": {"r²SCAN+rVV10": {"method": {"name": "r²SCAN+rVV10 supercell at one k-point, searched from several starting structures in PBEsol, corrected for its size, and set against HSE06's band edges, with the energies of the states that are stable or nearly so from a larger supercell of 95 atoms at four k-points", "program": "VASP 6.6.1 for the supercells and the alignment of the band edges, and our DFT code for the host's permittivities, gap in HSE06 and competing phases, with our own scripts for the search, the relaxations and the size correction", "known_error": "As it's run here, against 16 measured levels of s and p elements on a site (12 in Si or Ge), this method was 0.09 eV off on average, or 7% of the gap (34% at worst), where guessing mid-gap is 31% off. That passed our mark. It gave no value for 2 more. For impurities of all sorts it missed our pass mark in Ge, since it lacked over a fifth of the levels and it often mistook the change from one guest to another: 29 levels were 24% of the gap off on average, and mostly too high. The tests of the method as it's run here weren't blind: the calculation, and our rules for which values count, were refined after results on those cases had been seen, though nothing was fitted to them. Formation energies were checked only for 8 interstitial 3d metals in Si, and were 0.43 eV (16%) from measured ones on average, and mostly too low.", "formation_energies": "They are VASP's, all raised by 0.01 eV, which is our DFT code's difference from it on single points at a charge of 0, each with its own elements. That is because VASP's PAW files here are lighter."}, "values": {"host_band_gap_in_HSE06_eV": 0.84, "stable_charges": [0], "transition_levels": [], "formation_energy_with_fermi_level_at_valence_band_top_eV": {"0": 0.19}, "formation_energy_with_fermi_level_in_mid_gap_eV": 0.19, "growth_for_these_energies": {"favours_the_defect": "most", "chemical_potentials_from_elements_at_0_K_eV": {"As": 0.0, "Bi": -0.66}, "in_equilibrium_with": ["solid As₂Te₃ from the Materials Project"]}}, "bader_charges": {"method": "Bader's partition of r²SCAN+rVV10's density in our DFT code, on VASP's structures and spins, in units of e. They are usually much smaller than formal charges.", "by_the_cell's_charge": {"0": {"guest": 0.21, "atom_that_it_replaces": 0.74, "nearest_neighbours": [{"element": "Te", "count": 6, "mean_charge": -0.44, "in_the_perfect_crystal": -0.54}]}}}, "second_code": {"method": "Our DFT code repeated the stable states in r²SCAN+rVV10 as single points on VASP's structures and spins, with its own PAW files and its own energies of the elements. It then searched each for a lower electronic state, with the spin free and the atoms held. The structures, the band edges, any change in a larger supercell and any hydrogen-like estimate are taken from the first calculation, so those aren't checked.", "formation_energy_from_the_elements_in_mid_gap": {"VASP_eV": 0.84, "dft_eV": 0.85, "difference_as_percent": 1.4}, "search_by_charge": {"0": "It found no state more than 0.05 eV lower."}}}, "HSE06": {"method": {"name": "HSE06 supercell at one k-point, with the atoms relaxed from where r²SCAN+rVV10 left them after a search in PBEsol, and corrected for its size, with r²SCAN+rVV10's changes of energy in a larger supercell of 95 atoms at four k-points", "program": "Our DFT code, after the semilocal runs in VASP 6.6.1, with our own scripts for the search, the relaxations and the size correction", "known_error": "As it's run here, against 18 measured levels of s and p elements on a site (13 in Si or Ge), this method was 0.08 eV off on average, or 9% of the gap (36% at worst), and mostly too high, where guessing mid-gap is 32% off. That passed our mark. For impurities of all sorts it missed our pass mark in Ge, since it lacked over a fifth of the levels and it often mistook the change from one guest to another: 30 levels were 24% of the gap off on average, and mostly too high. The tests of the method as it's run here weren't blind: the calculation, and our rules for which values count, were refined after results on those cases had been seen, though nothing was fitted to them."}, "values": {"host_band_gap_eV": 0.86, "stable_charges": [0], "transition_levels": []}}, "DD-RSH-CAM": {"method": {"name": "DD-RSH-CAM supercell at one k-point, with the atoms relaxed from where r²SCAN+rVV10 left them after a search in PBEsol, and corrected for its size, with r²SCAN+rVV10's changes of energy in a larger supercell of 95 atoms at four k-points", "program": "Our DFT code, after the semilocal runs in VASP 6.6.1, with our own scripts for the search, the relaxations and the size correction", "known_error": "As it's run here, against 16 measured levels of s and p elements on a site (13 in Si or Ge), this method was 0.10 eV off on average, or 10% of the gap (42% at worst), and mostly too high, where guessing mid-gap is 31% off. That passed our mark. It gave no value for 2 more. For impurities of all sorts it missed our pass mark in Ge, since it lacked over a fifth of the levels and it often mistook the change from one guest to another: 30 levels were 23% of the gap off on average, and mostly too high. The tests of the method as it's run here weren't blind: the calculation, and our rules for which values count, were refined after results on those cases had been seen, though nothing was fitted to them."}, "values": {"host_band_gap_eV": 0.7, "stable_charges": [0], "transition_levels": []}}}, "formation_energy_from_the_elements_in_mid_gap": {"about": "The guest comes from its element at 0 K, and any atom that it replaces returns to its own, so no compound limits their chemical potentials. The Fermi level is in the middle of HSE06's gap, and each method has its own lowest charge there. The elements have r²SCAN's structures and magnetic orders in each method, but for weak moments and moves worth under 0.05 eV, and any change that r²SCAN found in a larger supercell is added in each. Unless it's noted otherwise, the r²SCAN and rev-vdW-DF2 values are VASP's, shifted by our DFT code's difference from it on single points in r²SCAN. The HSE06 value comes from the same code and supercells as its levels, with no dispersion forces. The rev-vdW-DF2 value comes from single points in VASP on r²SCAN's structures and spins, at each charge within 0.5 eV of the lowest in r²SCAN. HSE06's and rev-vdW-DF2's formation energies haven't been checked against measurements.", "r²SCAN+rVV10": {"program": "VASP, shifted towards our DFT code", "charge": 0, "energy_eV": 0.85}, "HSE06": {"program": "our DFT code", "charge": 0, "energy_eV": 0.83, "by_charge_with_fermi_level_at_valence_band_top_eV": {"0": 0.83}}, "rev-vdW-DF2": {"program": "VASP, shifted towards our DFT code", "charge": 0, "energy_eV": 0.63}, "agreement": {"on_the_sign": "they agree", "spread_eV": 0.22, "spread_as_percent_of_the_mean_size": 29}}, "explaining_quantities": {"about": "These are for the first supercell, and the charges that came out stable, except those whose energy is only an estimate. Each functional relaxes from the last one's structure, and stops once it's predicted to gain under 8 meV more (16 in r²SCAN, after its first step), so distances may be a few hundredths of an Å off its own minimum, or still the last one's. One k-point can split bonds that should be equal, by as much as 6% for a soft centre in a narrow gap, and so a splitting of that size doesn't show a real distortion. A guest's move off its site may be false too. Orbitals are Kohn–Sham ones at the supercell's one k-point, which misses the band edges, and count from that functional's own valence-band top with no correction for the cell's charge, so they aren't transition levels. The nearest atoms needn't all be bonded.", "host_band_edges_on_r²SCAN+rVV10's_structure_with_the_mean_potentials_aligned": {"r²SCAN+rVV10": {"valence_band_top_eV": 0.0, "conduction_band_bottom_eV": 0.66}, "HSE06": {"valence_band_top_eV": -0.18, "conduction_band_bottom_eV": 0.66}}, "host_static_permittivity_in_r²SCAN_principal_values": [23.5, 102.9, 102.9], "r²SCAN+rVV10": {"moments_and_shares": "within VASP's atomic spheres", "nearest_atoms_of_the_replaced_atom_Å": {"Te": [3.05, 3.08, 3.11, 3.25, 3.27, 3.28]}, "by_charge": {"0": {"nearest_atoms_Å": {"Te": [2.77, 2.81, 2.84, 3.22, 3.23, 3.24]}, "guest_off_its_site_Å": 0.05, "largest_move_of_a_host_atom_Å": 0.25, "the_cell's_moment_μB": 0, "highest_filled_orbital": {"eV": -0.32, "percent_on_the_guest": 1}, "lowest_empty_orbital": {"eV": 1.1, "percent_on_the_guest": 5}}}}, "HSE06": {"moments_and_shares": "Hirshfeld's and Voronoi's, in our DFT code", "nearest_atoms_of_the_replaced_atom_Å": {"Te": [3.05, 3.07, 3.09, 3.25, 3.27, 3.27]}, "by_charge": {"0": {"nearest_atoms_Å": {"Te": [2.73, 2.77, 2.8, 3.23, 3.24, 3.25]}, "guest_off_its_site_Å": 0.06, "largest_move_of_a_host_atom_Å": 0.27, "the_cell's_moment_μB": 0, "highest_filled_orbital": {"eV": -0.31, "percent_on_the_guest": 1}, "lowest_empty_orbital": {"eV": 1.38, "percent_on_the_guest": 4}}}}, "DD-RSH-CAM": {"moments_and_shares": "Hirshfeld's and Voronoi's, in our DFT code", "nearest_atoms_of_the_replaced_atom_Å": {"Te": [3.05, 3.08, 3.11, 3.25, 3.27, 3.28]}, "by_charge": {"0": {"nearest_atoms_Å": {"Te": [2.74, 2.79, 2.82, 3.23, 3.24, 3.25]}, "guest_off_its_site_Å": 0.07, "largest_move_of_a_host_atom_Å": 0.26, "the_cell's_moment_μB": 0, "highest_filled_orbital": {"eV": -0.34, "percent_on_the_guest": 1}, "lowest_empty_orbital": {"eV": 1.2, "percent_on_the_guest": 5}}}}}, "structure": {"host": {"relaxed_in": "r²SCAN+rVV10", "relaxed_by": "our DFT code", "cell": {"a": 4.395, "c": 31.38}, "sites": [["Bi", "6c", 0, 0, 0.3984], ["Te", "3a", 0, 0, 0], ["Te", "6c", 0, 0, 0.2137]], "starting_structure": "a measured one from the Crystallography Open Database"}, "defect_in_r²SCAN+rVV10": {"supercell_vectors_Å": [[-10.987, 3.806, 0.0], [-2.197, 6.344, -10.46], [-2.197, -8.881, -10.46]], "the_16_nearest_atoms_from_the_guest_by_charge_Å": {"0": [["Te", -0.02, 2.28, 1.57], ["Te", 1.99, -1.19, 1.58], ["Te", -2.04, -1.2, 1.57], ["Te", -2.13, 1.22, -2.09], ["Te", 2.14, 1.25, -2.08], ["Te", 0.01, -2.47, -2.1], ["Bi", -2.22, 3.74, -0.09], ["Bi", 4.35, 0.02, -0.09], ["Bi", 2.2, 3.76, -0.09], ["Bi", -2.16, -3.8, -0.1], ["Bi", -4.37, 0.01, -0.08], ["Bi", 2.17, -3.8, -0.09], ["Bi", -2.18, -1.25, -4.19], ["Bi", 2.21, -1.24, -4.18], ["Bi", 0.0, 2.56, -4.17], ["Te", 0.02, -2.48, 4.56]]}}}, "notes": {"on all the methods": ["Charges from +2 to −2 were calculated, in a supercell of 50 atoms whose images lie 11.6 Å apart. There, at one mean-value k-point, away from Γ, VASP relaxed 50 defect structures with PBEsol, and then, with r²SCAN+rVV10, the best at each charge that the defect held. A relaxation stops, often at its first step in the second functional, once it is predicted to gain under 4 meV more in the first or 8 meV in the second (16 after its first step), and that gain is counted. One that runs out of steps may have up to 50 meV left. The size correction (after Kumagai and Oba) uses a static permittivity of 23 to 103 by axis. Of the structures in PBEsol, 16 began from random distortions, at charges of 0 and −1, and ten of these came to no usable end. Where PBEsol left other forms near the best there, the lowest few were relaxed in r²SCAN+rVV10 too. That stage found no clearly lower state that is counted.", "An electron that might trap itself beside it wasn't sought.", "Only the nearest neighbours are listed, so longer bonds may be left out.", "Every value leaves out spin–orbit coupling, which in r²SCAN+rVV10 narrows the host's gap by 0.60 eV (88%).", "The host was relaxed with its symmetry kept. On a coarser k-mesh that both codes took, VASP's gap with the supercell's PAW files differs from our DFT code's in HSE06 by −0.060 eV (−7.1%), and in DD-RSH-CAM by −0.023 eV (−3.4%). The conduction-band bottom is set by our DFT code's gap, so depths below it from VASP's cells would change by as much against VASP's own.", "DD-RSH-CAM's share of exact exchange comes from the electronic permittivity in r²SCAN, and wasn't made self-consistent. Fitted to the screening in the random-phase approximation on r²SCAN's bands, its inverse range is 1.16 Å⁻¹.", "Spin–orbit coupling closes the host's gap in r²SCAN, or nearly does, and may invert its bands, so that gap's change may understate how far the edges move.", "The search can still miss a lower structure. In 91 settled defects of a random sample, twelve further random starting structures at each charge that they held lowered the least energy at some Fermi level by over 0.1 eV in 11, in r²SCAN's first supercell. The median of those falls was 0.4 eV (17% of the gap), and the largest 1.9 eV. Counting unstable charges too, 27 of 424 states fell by over 0.1 eV. This record's values include no such further random structures.", "To scale any error here, 0.1 eV is 12% of this crystal's gap in HSE06. The tests and other runs of ours that the methods' notes cite mostly used earlier builds of the programs."], "on r²SCAN+rVV10": ["Aligned by the mean electrostatic potential, HSE06's valence-band top lies 0.18 eV below r²SCAN+rVV10's, and its conduction-band bottom level with r²SCAN+rVV10's, whose gap is 0.66 eV with the supercell's settings. Unless it is said below, a deep level stays put while those edges move, so its depth changes by that edge's shift.", "With r²SCAN+rVV10, VASP also relaxed the states that are stable or nearly so in a larger supercell, of 95 atoms whose images lie 15.2 Å apart, and corrected them likewise. That changed their energies by −0.08 eV at 0. In that cell they and the perfect crystal were last relaxed with four k-points in place of one, which by itself changed their energies by up to 0.05 eV. The results include those changes, while the structures are the first cell's. Any other charge takes the change of the nearest one that was repeated. Counting from the valence-band top, the first cell alone gave no level in the gap.", "The defect is neutral at every Fermi level, with no level in the gap. No negative state was found to be stable in the gap (though the crossing (0/−1) lies only 0.30 eV inside the conduction band).", "At a charge of 0, it has 6 Te at 2.77 to 3.24 Å, where Bi had 6 Te at 3.06 to 3.26 Å.", "At a charge of −2 it or the atoms near it can rearrange, but the best such structure that was found misses being stable by 0.61 eV where it comes nearest: it has 5 Te at 2.68 to 3.39 Å, where Bi had 6 Te at 3.06 to 3.26 Å (of which 1 Te is now 3.35 Å away), and lies 0.3 Å off the site.", "These numbers aren't settled, and are only for information. With the Fermi level at the valence-band top, the formation energy came out at 1.33 eV at a charge of +2.", "At a charge of −1, where it isn't stable, the last carriers may be the band's own, which only so small a cell holds near the defect.", "The chemical potentials rest on energies at 0 K in r²SCAN+rVV10, by our DFT code, of the elements, the host and any competing phases, each relaxed within its symmetry and searched for lower magnetic states in small cells. Those phases were picked from lists of known and predicted crystals by earlier calculations and learned potentials' estimates, so one may have been missed. Unmeasured cells that seem to be only the host with a little of the guest weren't counted.", "The formation energy depends only on the difference between the two chemical potentials, and other pairs may give the same."], "on HSE06": ["Our DFT code then relaxed the perfect cell and four of the defect's structures in HSE06, on the same lattice but without dispersion forces. The perfect cell's atoms moved by up to 0.03 Å, which gained 0.03 eV, and the defect's structures were given the same moves beforehand. The valence-band top and the gap of 0.86 eV are HSE06's by our DFT code for the crystal's own cell, whose atoms were relaxed likewise, but on a k-mesh and with its symmetry kept. That widened the gap by 0.02 eV.", "At each structure's end our DFT code searched for a lower electronic state, with the net spin free. The atoms were held in that search, so it can miss a state that is lower only once they have moved. For the states that count it found none more than 0.03 eV lower.", "With r²SCAN+rVV10, VASP also relaxed the states that are stable or nearly so in a larger supercell, of 95 atoms whose images lie 15.2 Å apart, and corrected them likewise. That changed their energies by −0.08 eV at 0. In that cell they and the perfect crystal were last relaxed with four k-points in place of one, which by itself changed their energies by up to 0.05 eV. HSE06 wasn't run in that cell, and its energies at those charges are given the same changes. Any other charge takes the change of the nearest one that was repeated.", "The defect is neutral at every Fermi level, with no level found in the gap. No positive state was found to be stable in the gap (though the crossing (+2/0) lies only 0.30 eV inside the valence band). No negative state was found to be stable in the gap (though the crossing (0/−1) lies only 0.32 eV inside the conduction band).", "Counting from the valence-band top, the study from r²SCAN+rVV10's energies, in HSE06's gap of 0.84 eV on r²SCAN's structure, has no level in the gap.", "At a charge of 0, it has 6 Te at 2.73 to 3.25 Å, where Bi had 6 Te at 3.05 to 3.25 Å.", "At a charge of +2 it can rearrange, but the best such structure that was found misses being stable by 0.59 eV where it comes nearest: it has 6 Te at 2.79 to 3.25 Å, where Bi had 6 Te at 3.05 to 3.25 Å, and lies 0.4 Å off the site, and 2 Te atoms have moved 0.8 to 0.9 Å towards the defect's site, and two Te have formed a bond of 2.75 Å.", "The defect's own relaxation in HSE06 gained 0.03 eV at +2, 0.02 eV at 0, 0.04 eV at −1 and 0.06 eV at −2."], "on DD-RSH-CAM": ["Our DFT code then relaxed the perfect cell and four of the defect's structures in DD-RSH-CAM, on the same lattice but without dispersion forces. The perfect cell's atoms hardly moved. The valence-band top and the gap of 0.70 eV are DD-RSH-CAM's by our DFT code for the crystal's own cell, whose atoms were relaxed likewise, but on a k-mesh and with its symmetry kept. That hardly changed the gap. DD-RSH-CAM's share of exact exchange falls from 100% at short range to 4% at long range, which is the inverse of the crystal's electronic permittivity, and is half way between at 0.4 Å.", "At each structure's end our DFT code searched for a lower electronic state, with the net spin free. The atoms were held in that search, so it can miss a state that is lower only once they have moved. For the states that count it found none more than 0.03 eV lower.", "With r²SCAN+rVV10, VASP also relaxed the states that are stable or nearly so in a larger supercell, of 95 atoms whose images lie 15.2 Å apart, and corrected them likewise. That changed their energies by −0.08 eV at 0. In that cell they and the perfect crystal were last relaxed with four k-points in place of one, which by itself changed their energies by up to 0.05 eV. DD-RSH-CAM wasn't run in that cell, and its energies at those charges are given the same changes. Any other charge takes the change of the nearest one that was repeated.", "The defect is neutral at every Fermi level, with no level found in the gap. No positive state was found to be stable in the gap (though the crossing (+2/0) lies only 0.43 eV inside the valence band). No negative state was found to be stable in the gap (though the crossing (0/−1) lies only 0.36 eV inside the conduction band).", "Counting from the valence-band top, the study from r²SCAN+rVV10's energies, in HSE06's gap of 0.8 eV, has no level in the gap.", "At a charge of 0, it has 6 Te at 2.74 to 3.25 Å, where Bi had 6 Te at 3.06 to 3.26 Å.", "At a charge of −2 it can rearrange, but the best such structure that was found misses being stable by 0.65 eV where it comes nearest: it has 5 Te at 2.67 to 3.40 Å, where Bi had 6 Te at 3.06 to 3.26 Å (of which 1 Te is now 3.37 Å away), and lies 0.3 Å off the site.", "The defect's own relaxation in DD-RSH-CAM gained 0.02 eV at +2, 0.01 eV at 0, 0.01 eV at −1 and 0.02 eV at −2."]}, "run_times": ["HSE06 single point, with a search for lower states, in our DFT code (50 atoms): 195 s on 8 vCPUs (AMD EPYC).", "HSE06 relaxation, with a search for lower states, in our DFT code (50 atoms): 16 s on one H200.", "HSE06 band edges of the host in our DFT code, 2 runs (5 atoms): 8 to 13 s each on 16 vCPUs (AMD EPYC, Intel Xeon).", "HSE06 relaxation of the host's own cell in our DFT code (5 atoms): 56 s on 8 vCPUs (Intel Xeon).", "HSE06 relaxation, with a search for lower states, in our DFT code, 4 runs (50 atoms): 350 to 1,617 s each on 8 vCPUs (Intel Xeon).", "DD-RSH-CAM single point, with a search for lower states, in our DFT code (50 atoms): 228 s on 8 vCPUs (AMD EPYC).", "DD-RSH-CAM relaxation, with a search for lower states, in our DFT code, 5 runs (50 atoms): 136 to 1,068 s each on 8 vCPUs (AMD EPYC, Intel Xeon).", "DD-RSH-CAM band edges of the host in our DFT code (5 atoms): 8 s on 16 vCPUs (AMD EPYC).", "DD-RSH-CAM relaxation of the host's own cell in our DFT code (5 atoms): 15 s on 8 vCPUs (AMD EPYC).", "HSE06 single point of a reference in our DFT code, 2 runs (2 atoms): 16 to 28 s each on 8 vCPUs (AMD EPYC).", "r²SCAN+rVV10 single point, with a search for lower states, in our DFT code, 2 runs (50 atoms): 145 to 170 s each on 8 vCPUs (Intel Xeon).", "r²SCAN+rVV10 single point of a reference in our DFT code, 2 runs (2 atoms): 4 to 8 s each on 8 vCPUs (AMD EPYC, Intel Xeon)."]}